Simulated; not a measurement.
{"formula": "Tl2Ho2USe6", "space_group": "C2/m", "property": "magnetic ground state among collinear orders", "method": {"name": "r²SCAN+rVV10", "program": "our DFT code", "known_error": "On compounds of Ce, Yb and the actinides in our tests, it told rightly whether a magnet has a net moment or is an antiferromagnet in 29 of 41, and gave moments to 30 of 43 that have no magnetic order. Its competing phases and elements may have used any of our builds. Put on one zero, their energies agreed within 0.13 meV per atom in nine of ten, but about one magnetic run in fifty ended in another state."}, "notes": ["The moments are spins alone, and a site's is that within a sphere whose radius is about 0.4 of its atom's shortest bond.", "A label such as Se1 counts that element's sites, in the structure's order.", "The values with spin–orbit coupling rest on a further run, with no atom moved and the spins started along c. All the others leave it out. That run, and the one without it on the same k-points, are VASP's in r²SCAN, since our DFT code can't add it with our PAW files that hold 4f electrons in the core. VASP's hold them there too. A small change in an actinide's spin doesn't show that the coupling matters little.", "Ho is calculated as trivalent, with its 4f electrons held in the core, so their moment and levels are left out. Its PAW file is pslibrary's, regenerated with an added f projector that was set by agreement with VASP.", "A partly filled 5f shell has several states in r²SCAN, and a calculation can end in one that is up to 0.1 eV per atom above the lowest, with another gap and another ranking of the magnetic orders.", "The moments on uranium are the spins alone, without the orbital moment, which opposes the spin and is usually as large or larger. The real moments on uranium, and their order, may be quite different, or they may vanish.", "The fillings of the 5f orbitals in these states weren't compared, so some of the difference between them may not be a coupling of the spins.", "r²SCAN puts the filled 5f levels of uranium too high and the empty ones too low, so the real gap may be much wider than r²SCAN's.", "With spin–orbit coupling a gap in r²SCAN+rVV10 is usually too narrow, so it needn't be nearer the real one than the gap without.", "The ground state's values with spin–orbit coupling are our DFT code's without it, plus the changes that VASP finds in r²SCAN, since our DFT code can't add it with our PAW files that hold 4f electrons in the core."], "caution": "Some of these results are doubtful; see the notes after them.", "structure": {"cell": {"a": 7.099, "b": 12.373, "c": 8.053, "beta": 107.38}, "sites": [["Tl", "4g", 0, 0.1668, 0], ["Ho", "4h", 0, 0.3325, 0.5], ["U", "2c", 0, 0, 0.5], ["Se", "4i", 0.2641, 0, 0.296], ["Se", "8j", 0.2348, 0.1666, 0.7041]], "relaxed_in": "r²SCAN+rVV10", "starting_structure": "a calculated one from the Alexandria database"}, "values": {"magnetic_order_without_4f_moments": "antiferromagnetic", "kind_of_order_is_decided_in_this_method": true, "net_moment_without_4f_moments_μB_per_formula_unit": 0.0, "site_moments_without_4f_moments_μB": {"U": [2.0, -2.0], "Se1": [0.03, -0.03]}, "with_spin_orbit": {"sizes_of_spin_moments_without_4f_moments_μB": {"U": 1.89}}, "without_it_on_the_same_k_points": {"sizes_of_spin_moments_without_4f_moments_μB": {"U": 1.97}}, "list_of_orders": [{"order": "the ground state's order (spins opposed in all of the U–U pairs at 7.09 Å, half at 7.11 Å and none at 8.08 Å)", "energy_meV_per_magnetic_atom": -55}, {"order": "spins opposed in all of the U–U pairs at 7.09 Å, half at 7.11 Å and all at 8.08 Å", "energy_meV_per_magnetic_atom": -54}, {"order": "spins opposed in none of the U–U pairs at 7.09 Å, all at 7.11 Å and all at 8.08 Å", "energy_meV_per_magnetic_atom": -0.7}, {"order": "spins opposed in none of the U–U pairs at 7.09 Å, all at 7.11 Å and none at 8.08 Å", "energy_meV_per_magnetic_atom": -0.6}, {"order": "parallel spins", "energy_meV_per_magnetic_atom": 0}]}, "ground_state": {"method": "r²SCAN+rVV10", "program": "our DFT code", "energy_above_hull_meV_per_atom": 19}, "notes_on_the_results": {"notes": ["By their coarse meshes of k-points, the list's energies can be several meV off.", "Spins are opposed in all of the U–U pairs at 7.10 Å and in half at 7.13 Å. The spins form alternating (110) layers, 5.9 Å apart. With its spins parallel, the net moment is 2.00 μB per formula unit, which counts the spin outside the spheres too.", "This is the lowest state found from seven collinear starts. The list's distances and energies, per U, are from rougher runs with fewer k-points, on the structure relaxed from parallel spins. With the two compared states relaxed and with the full k-points, this state lies 59 meV per U below parallel spins. The list leaves out further states, from −0.1 up.", "In its magnetic order, a distortion strains the crystal by up to 0.3%, which is averaged out in the structure that is given.", "The ground state's band edges weren't searched for again with spin–orbit coupling, so its gap with that may be too wide."]}}